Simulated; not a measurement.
{"formula": "Na3TbMo2O6", "space_group": "C2/m", "property": "band gap", "method": {"name": "HSE06, without phonons or spin–orbit coupling", "program": "our DFT code", "known_error": "In our one test on a magnet of a 4d or 5d metal HSE06's gap was about 2 eV wider than the measured one, and in 44 magnetic insulators of 3d metals it missed by 0.7 eV on average."}, "notes": ["Real 4f levels can lie within the gap, and absorb light below it.", "Excitations within a partly filled d shell can absorb light far below this gap.", "An atomic sphere holds only a third to three quarters of a 4d or 5d ion's spin.", "Coordinates of k are in the reciprocal axes of the conventional cell.", "The remaining notes are on the crystal's structure and ground state.", "Tb is calculated as trivalent, with its 4f electrons held in the core, so their moment and levels are left out. Its PAW file is pslibrary's, regenerated with an added f projector that was set by agreement with VASP.", "The gap in r²SCAN+U may be too narrow, but a U on Mo or W can also open a gap in a crystal that is really a metal.", "r²SCAN+U can choose the wrong magnetic order, or give one to a crystal that really has none."], "caution": "Some of these results are doubtful; see the notes after them.", "values": {"band_gap_eV": 3.54, "gap_type": "indirect", "valence_top_at": "zone-boundary point k = (0, 1, 0)", "conduction_bottom_at": "zone-boundary point k = (0, 1, 0.5)", "least_direct_gap_eV": 3.67, "least_direct_gap_at": "zone-boundary point k = (0.5, 0.5, −0.5)", "sizes_of_the_largest_moments_within_atomic_spheres_μB": {"Mo": 1.72}}, "structure": {"cell": {"a": 5.611, "b": 9.718, "c": 5.771, "beta": 108.78}, "sites": [["Na", "2a", 0, 0, 0], ["Na", "4g", 0, 0.3286, 0], ["Tb", "2d", 0, 0.5, 0.5], ["Mo", "4h", 0, 0.1664, 0.5], ["O", "4i", 0.2251, 0, 0.7161], ["O", "8j", 0.2441, 0.3266, 0.7139]], "relaxed_in": "r²SCAN+U (U = 2.7 eV on Mo)", "starting_structure": "a calculated one from the Alexandria database"}, "ground_state": {"method": "r²SCAN+U", "program": "our DFT code", "energy_above_hull_meV_per_atom": 15, "band_gap_eV": 3.64, "magnetic_order_without_4f_moments": "antiferromagnetic"}, "notes_on_the_results": {"notes": ["HSE06 can hold up moments and open a false gap in a compound of a 4d or 5d metal that is really a metal, as many ruthenates and molybdates are.", "The remaining notes are on the crystal's structure and ground state.", "A U works against bonds between atoms of Mo or W, and favours moments in their place: in our tests with r²SCAN, it removed the pairs of MoO₂'s measured structure, and took the real La₂Mo₂O₇ from 9 to 67 meV per atom above the hull. Here such atoms have moments and lie near enough to bond, so those moments, the structure and any gap may be false, and the crystal may seem more stable than it is."]}, "run_times": {"this_property": ["Our DFT code, HSE06 single point with band energies (12 atoms, 36 k-points, bands at 5 k-points, spin-polarised): 97 s on 16 vCPUs (AMD EPYC).", "Our DFT code, PBEsol+U single point (12 atoms, 3×3×3 k-mesh, spin-polarised): 5 s on 4 vCPUs (AMD EPYC).", "Our DFT code, HSE06 single point (12 atoms, 36 k-points, spin-polarised): 45 s on 16 vCPUs (AMD EPYC).", "Together these used 38 vCPU-minutes."]}}